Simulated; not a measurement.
{"formula": "KUSe3S", "space_group": "P2_1/m", "property": "refractive index and optical absorption", "method": {"name": "r²SCAN+rVV10 by independent particles, moved to HSE06's gap, without excitons, local fields, phonons or spin–orbit coupling", "program": "dft", "known_error": "We have no test on magnets, and in our tests on 54 other crystals with direct gaps over 1.2 eV, it missed the refractive index measured below the gap by 3% on average."}, "notes": ["Spin–orbit coupling, which is left out, splits a partly filled f shell, and may change the gap and this spectrum markedly.", "The onsets share the error of HSE06's gap. We have no test on such magnets, and in our tests on four magnetic dioxides of actinides HSE06 missed the measured gap by 0.3 eV on average.", "The remaining notes are on the crystal's structure and ground state.", "A partly filled 5f shell has several states in r²SCAN, and a calculation can end in one that is up to 0.1 eV per atom above the lowest, with another gap and another ranking of the magnetic orders.", "The ground state's moments on uranium are the spins alone, without the orbital moments that spin–orbit coupling brings. The real moments on uranium, and their order, may be quite different, or they may vanish.", "r²SCAN puts the filled 5f levels of uranium too high and the empty ones too low, so the real gap may be much wider than r²SCAN's.", "With spin–orbit coupling a gap in r²SCAN+rVV10 is usually too narrow, so it needn't be nearer the real one than the gap without.", "r²SCAN+rVV10 can choose the wrong magnetic order, or give one to a crystal that really has none."], "caution": "The crystal's structure or ground state is in some doubt; see the notes after the results.", "structure": {"cell": {"a": 8.361, "b": 4.035, "c": 10.166, "beta": 108.66}, "sites": [["K", "2e", 0.2384, 0.25, 0.3019], ["U", "2e", 0.6846, 0.25, 0.1849], ["Se", "2e", 0.0905, 0.25, 0.8921], ["Se", "2e", 0.5708, 0.25, 0.8806], ["Se", "2e", 0.6509, 0.25, 0.4312], ["S", "2e", 0.1043, 0.25, 0.677]], "relaxed_in": "r²SCAN+rVV10", "starting_structure": "a calculated one from the Alexandria database"}, "values": {"refractive_index_at_long_wavelengths": 2.82, "electronic_permittivity": 7.96, "refractive_index_at_589_nm": 3.63, "refractive_index_at_589_nm_by_polarisation": {"at 32° from a": 2.95, "at 12° from b": 3.39, "at 11° from c": 4.41}, "birefringence_at_long_wavelengths": 0.602, "birefringence_at_589_nm": 1.459, "abbe_number": null, "onset_of_direct_absorption_at_1_per_μm_eV": 1.67, "onset_above_band_gap_eV": 0.06, "onset_of_direct_absorption_at_10_per_μm_eV": 1.93, "direct_absorption_at_589_nm_per_μm": 20, "efficiency_of_an_ideal_solar_cell_0.5_μm_thick_by_direct_absorption_percent": 28.0}, "ground_state": {"method": "r²SCAN+rVV10", "program": "dft", "energy_above_hull_meV_per_atom": 77, "magnetic_order": "antiferromagnetic"}, "notes_on_the_results": {"notes": ["Every transition is moved up by 0.77 eV, which makes the least direct gap 1.67 eV, as in HSE06. The band gap in HSE06 is 1.62 eV, and without phonons nothing is absorbed between the two.", "The transition across r²SCAN+rVV10's least direct gap is weak: its Kane energy 2|p|²/m is 0.03 eV, as a mean over polarisations. That is summed over the 2 transitions within about 0.03 eV of the lowest. The first transition at that point whose mean Kane energy is 1 eV or more lies 1.61 eV higher.", "Some polarisation reaches 1 per μm at 1.67 eV, and at 1.85 eV all of them do, a spread of 0.17 eV. The first polarisation lies at 12° from b and the last at 7° from a, 81° apart.", "Up to 9 eV, the mean ε₂, smoothed by 0.1 eV, has peaks of 7.1 at 2.3 eV, 8.8 at 3.2 eV and 7.1 at 7.8 eV.", "Light of 589 nm lies above the direct gap, so the index there is the real part of a complex one, which we haven't tested and which can change fast with the wavelength. The mean index doesn't rise from 656 nm to 486, where it is 3.61 and 2.84, so it has no Abbe number.", "Sunlight (AM1.5G) offers 25.0 mA/cm² above the band gap of 1.62 eV, of which a film 500 nm thick on a mirror, with no reflection at its front, absorbs 23.1 by direct transitions. With only the radiative loss of a perfect absorber with that gap, a film's efficiency would be 28.0%.", "In a magnet one shift for all transitions is crude, and those within an ion's own shell, which colour many such crystals, are missing. Local fields, which are strong in a molecule or a molecular ion, would lower the index most along its bonds, and can halve the birefringence. With uranium, spin–orbit coupling could lower the edge by anything from almost nothing to about 1.2 eV, and no value from this spectrum is corrected for that. If p, d or f levels of uranium form a band edge, spin–orbit coupling mixes them, which can brighten a weak or forbidden transition, though not one that parity forbids, and can shrink the spread between polarisations. r²SCAN+rVV10 misplaces the f levels of uranium, so the transitions from or to them are unreliable.", "The remaining notes are on the crystal's structure and ground state.", "The ground state's band edges weren't searched for again with spin–orbit coupling, so its gap with that may be too wide."]}, "run_times": {"this_property": ["HSE06 single point with band energies, 2 runs (24 atoms, 18 k-points, bands at 7 k-points, spin-polarised): 46 min to 2.4 h each on 32 vCPUs (Intel Xeon).", "PBEsol+U single point, 2 runs (24 atoms, 6 k-points, spin-polarised): 38 s to 7.9 min each on 4 vCPUs (Intel Xeon).", "PBEsol+U search for the lowest filling of the orbitals (24 atoms, 6 k-points, spin-polarised, light settings): 13 min on 4 vCPUs (Intel Xeon).", "r²SCAN+rVV10 single point with independent-particle optics, 2 runs (24 atoms, 60 k-points, spin-polarised): 4.3 min (1 k-point for the optics, 85 empty bands) and 1.8 h (164 empty bands, k·p interpolation between the k-points) on 16 vCPUs (Intel Xeon).", "Together these used 133 vCPU-hours."]}}